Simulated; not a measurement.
{"formula": "Sr2Au3Zn5", "space_group": "P-4m2", "property": "electric field gradients and quadrupole couplings", "method": {"name": "r²SCAN", "program": "dft", "known_error": "These runs use's own PAW data, which differ from the ground state's."}, "notes": ["The gradients are for atoms at rest. Vzz is the tensor's principal value of largest size. A coupling is the size of eQVzz/h, for the isotope's tabulated quadrupole moment Q (Stone, IAEA, INDC(NDS)-0833, 2021). A site's number counts its element's sites in the structure's order.", "Spin–orbit coupling is left out, which can move the gradients at and beside Au. In our tests it moved some heavy elements' by next to nothing, and Bi's in Bi₂Se₃ by over half."], "caution": "Some of these results are doubtful; see the notes after them.", "values": {"sites": {"Sr": {"Vzz_1e21_V_per_m2": 2.9, "asymmetry": 0.28, "isotope": "87Sr", "quadrupole_coupling_size_MHz": 21.4, "highest_NQR_line_MHz": 3.54}, "Au1": {"Vzz_1e21_V_per_m2": 1.71, "asymmetry": 0.0, "Vzz_axis": "along c", "isotope": "197Au", "quadrupole_coupling_size_MHz": 22.6, "highest_NQR_line_MHz": 11.3}, "Au2": {"Vzz_1e21_V_per_m2": -18.6, "asymmetry": 0.48, "Vzz_axis": "along c (towards a neighbouring Zn)", "isotope": "197Au", "quadrupole_coupling_size_MHz": 247, "highest_NQR_line_MHz": 128}, "Zn1": {"Vzz_1e21_V_per_m2": null}, "Zn2": {"Vzz_1e21_V_per_m2": -1.4, "asymmetry": 0.0, "isotope": "67Zn", "quadrupole_coupling_size_MHz": 4.13, "highest_NQR_line_MHz": 1.24}, "Zn3": {"Vzz_1e21_V_per_m2": -1.55, "asymmetry": 0.0, "isotope": "67Zn", "quadrupole_coupling_size_MHz": 4.58, "highest_NQR_line_MHz": 1.37}, "Zn4": {"Vzz_1e21_V_per_m2": -2.52, "asymmetry": 0.01, "isotope": "67Zn", "quadrupole_coupling_size_MHz": 7.44, "highest_NQR_line_MHz": 2.23}}}, "structure": {"cell": {"a": 4.256, "c": 11.574}, "sites": [["Sr", "2g", 0, 0.5, 0.251], ["Au", "1a", 0, 0, 0], ["Au", "2g", 0, 0.5, 0.847], ["Zn", "1b", 0.5, 0.5, 0], ["Zn", "1c", 0.5, 0.5, 0.5], ["Zn", "1d", 0, 0, 0.5], ["Zn", "2g", 0, 0.5, 0.6237]], "relaxed_in": "r²SCAN", "starting_structure": "a calculated one from the Alexandria database"}, "ground_state": {"method": "r²SCAN", "program": "dft", "energy_above_hull_meV_per_atom": 87, "magnetic_order": "none"}, "notes_on_the_results": {"notes": ["In 10²¹ V/m², Vzz comes out as +0.05 (asymmetry 0.00) at Zn1. That isn't given as a value, since it changes much with the k-points.", "At Au1, a coarser mesh of k-points changes the gradient by 25%.", "By Löwdin's projections in the DFT code, Au1's d orbitals hold 9.79 electrons, and dxy + dx²−y² − (dxz + dyz)/2 − dz² is +0.01, with z along the axis of Vzz; Au2's d orbitals hold 9.73 electrons, and dxy + dx²−y² − (dxz + dyz)/2 − dz² is 0.00, with z along the axis of Vzz. These counts move charge from anions to cations, so they compare only between sites with like neighbours, and to about 0.03 electron. A positive imbalance makes Vzz more positive, but uneven p orbitals, which aren't counted, often outweigh it.", "The gradient at Au1 and Au2 is less sure than the known error says. Those of linear gold(I) were 11 to 38% too small, and those of square-planar gold(III) up to 1.9 mm/s off, most of all where the measured one is near zero.", "At Sr, Zn2, Zn3 and Zn4, a coarser mesh of k-points may change the gradient by up to a quarter, or by 0.04 × 10²¹ V/m² where it is small.", "The remaining notes are on the crystal's structure and ground state.", "Another structure of this formula, one from Alexandria in space group Ibam, lies 68 meV per atom below the crystal."]}, "run_times": {"this_property": ["r²SCAN single point with electric field gradients (10 atoms, 1,960 k-points): 71 s on 4 vCPUs (Intel Xeon).", "r²SCAN single point with electric field gradients on a coarser k-mesh as a check (10 atoms, 968 k-points): 56 s on 4 vCPUs (Intel Xeon).", "r²SCAN single point (10 atoms, 384 k-points): 66 s on 4 vCPUs (Intel Xeon).", "Together these used 13 vCPU-minutes."]}}